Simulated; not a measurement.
{"material": "amorphous In₈₈Sn₇Si₅ oxide", "family": "amorphous oxide semiconductors", "design": {"base": "In", "second": "Si", "second_percent": 5, "third": "Sn", "third_percent": 7, "fourth": null, "fourth_percent": 0}, "nominal_atomic_percent": {"In": 34.38, "O": 60.94, "Si": 1.95, "Sn": 2.73}, "method": "One cell of this glass, which learned potentials quenched from the melt and DFT then relaxed. One cell's values scatter about the glass's. Springs kept the hot anions from pairing. So fast a quench leaves more disorder than a real glass has, and the composition may really crystallise or unmix. VASP then calculated the cells in r²SCAN+rVV10 at one k-point, without spin. A cell counts as relaxed if no force is over 0.15 eV/Å. A learned potential proposes how the ions follow a strain or a field, and directions in which it slides are pinned. That can leave one cell's modulus a fifth too high. The moduli are Voigt's averages, an upper bound. Neighbours are counted within 1.32 times the cation's usual distance to its three nearest anions, and their means are over the cations. The mean bond length averages each kind of bond's median. The formation energy is from the elements' crystals and molecules, whose runs had their own cutoff and k-meshes, with no correction. The electrons' responses are plain r²SCAN's. ε∞ is from our DFT code, by perturbation theory on a 3×3×3 mesh, with the cells as VASP had relaxed them. The ions' part of κ is VASP's, with Born charges from a finite field at one k-point. The spectrum is VASP's, of independent electrons on a 3×3×3 mesh, with the empty bands raised by HSE06's shift. Tauc's line is fitted where α is 30,000 to 200,000 per cm, and no gap is given where it ends well below the cells' lowest transitions. The index is at 633 nm, from our DFT code's ε∞, with that spectrum's dispersion.", "check_against_measurements": {"summary": "Against measurements on dense films and bulk glasses of oxides and oxynitrides, this method's mean error, and its root-mean-square error in a change, were: density 1% low and 5% (45 cases); Young's modulus 18% low and 21% (29 cases); index 1% high and 3% (34 cases); dielectric constant κ 3% low and 37% (76 cases); Tauc gap 13% low and 23% (31 cases, and 1 with no value). Over amorphous materials of all sorts, they were 1% high and 2% for 50 bond lengths, and 1% high and 13% for 53 coordination numbers. No formation energy or thermal conductivity was compared. Those cases had ε∞ from VASP's finite field at one k-point, so the index and κ with our DFT code's ε∞ haven't been compared with measurements.", "properties": {"density": {"bar": "met", "least_change_taken_as_resolved": "12%"}, "Young's modulus": {"bar": "missed, with an error in a change of 21% (23% among films), against a bar of 11% and 64% for predicting no change", "least_change_taken_as_resolved": "26%"}, "refractive index": {"bar": "missed, with an error in a change of 4.1% among films, against a bar of 3.5% and 19% for predicting no change", "least_change_taken_as_resolved": "7%"}, "dielectric constant κ": {"bar": "missed, with an error in a change of 37% (45% among films), against a bar of 15% and 90% for predicting no change", "least_change_taken_as_resolved": "57%"}, "mean bond length": {"bar": "missed, with an error in a change of 2.7% among films, against a bar of 2% and 22% for predicting no change", "least_change_taken_as_resolved": "4%"}, "mean coordination number": {"bar": "missed, with an error in a change of 13% (15% among films), against a bar of 10% and 69% for predicting no change", "least_change_taken_as_resolved": "17%"}}}, "atoms_in_the_cell": {"In": 34, "O": 59, "Si": 2, "Sn": 2}, "density_g_per_cm3": 6.426, "youngs_modulus_gpa": 97.749, "mean_coordination": 5.368, "mean_bond_length_angstrom": 2.127, "formation_energy_ev_per_atom": -1.835, "static_dielectric_constant": 12.975, "refractive_index": 2.133, "bulk_modulus_gpa": 95.757, "shear_modulus_gpa": 36.752, "electronic_dielectric_constant": 4.254, "hse06_gap_between_levels_at_gamma_ev": 2.165, "failures": [], "structure_from_the_learned_potential": {"cubic_cell_side_angstrom": 11.021, "positions_angstrom": {"In": [[3.617, 6.1, 3.645], [0.6, 6.652, 2.532], [1.86, 7.88, 6.044], [10.579, 9.258, 0.05], [2.878, 10.806, 7.079], [9.579, 1.255, 9.979], [3.867, 3.771, 10.065], [7.095, 0.281, 1.404], [5.467, 6.598, 1.042], [7.594, 9.052, 9.556], [4.78, 0.093, 9.591], [8.75, 6.368, 0.316], [3.133, 8.959, 1.262], [5.763, 3.386, 3.144], [7.322, 3.387, 0.12], [3.013, 5.193, 7.388], [6.331, 5.748, 8.962], [4.829, 9.401, 3.984], [10.2, 6.935, 8.099], [10.437, 1.452, 1.998], [6.495, 1.026, 6.585], [9.206, 1.761, 5.411], [0.762, 2.195, 7.438], [8.969, 4.395, 3.257], [1.871, 1.154, 10.411], [5.109, 8.666, 7.233], [10.781, 10.033, 7.656], [8.775, 3.94, 8.075], [1.373, 10.895, 4.171], [0.51, 4.52, 10.494], [3.87, 1.013, 2.034], [2.616, 7.751, 9.425], [3.324, 2.845, 5.333], [6.181, 4.311, 6.124]], "O": [[6.557, 10.639, 10.5], [10.768, 6.098, 0.685], [10.636, 8.474, 2.148], [2.444, 3.277, 7.194], [2.237, 5.391, 2.126], [4.458, 7.868, 2.621], [0.269, 2.547, 9.549], [4.944, 4.462, 8.055], [9.391, 7.822, 9.89], [2.355, 5.23, 9.577], [5.545, 4.768, 10.761], [7.809, 0.156, 5.17], [5.583, 10.932, 2.787], [1.965, 7.371, 4.018], [2.114, 1.159, 5.667], [8.644, 1.686, 0.852], [9.437, 8.483, 6.917], [7.565, 5.445, 7.213], [5.969, 2.207, 1.394], [10.511, 3.622, 6.133], [0.073, 3.48, 1.383], [1.549, 3.92, 4.438], [6.206, 7.737, 8.699], [3.698, 2.75, 3.202], [1.364, 0.284, 8.457], [2.722, 2.784, 0.642], [6.177, 8.466, 5.356], [8.072, 5.02, 9.883], [4.802, 0.499, 7.472], [3.692, 9.519, 8.679], [10.521, 5.493, 4.093], [4.025, 7.604, 10.951], [9.506, 2.453, 3.565], [8.779, 8.667, 4.052], [5.098, 5.232, 2.526], [1.428, 1.465, 2.733], [9.519, 10.29, 9.425], [10.49, 5.023, 8.665], [7.214, 4.281, 4.297], [8.011, 2.421, 9.346], [0.135, 0.328, 0.306], [8.736, 9.994, 1.612], [3.643, 1.83, 9.442], [7.127, 7.623, 0.391], [1.487, 8.544, 0.04], [3.385, 7.19, 7.438], [0.883, 8.15, 8.141], [7.761, 2.689, 6.64], [5.391, 2.449, 5.284], [7.065, 9.981, 7.523], [7.995, 4.813, 1.556], [2.98, 10.225, 3.016], [3.662, 9.317, 5.753], [4.118, 4.993, 5.401], [10.156, 0.955, 7.036], [1.007, 5.844, 6.3], [10.388, 10.778, 3.488], [0.981, 9.758, 5.911], [3.456, 10.889, 0.334]], "Si": [[9.569, 9.466, 2.918], [0.387, 4.716, 5.283]], "Sn": [[7.963, 9.247, 5.789], [1.853, 3.436, 2.38]]}}, "structure_relaxed_by_dft": {"cubic_cell_side_angstrom": 10.993, "positions_angstrom": {"In": [[3.612, 6.093, 3.617], [0.576, 6.598, 2.545], [1.855, 7.886, 6.021], [10.56, 9.228, 0.047], [2.914, 10.83, 7.074], [9.478, 1.231, 9.897], [3.824, 3.91, 9.981], [7.123, 0.315, 1.439], [5.505, 6.592, 1.045], [7.559, 8.997, 9.614], [4.774, 0.136, 9.624], [8.768, 6.293, 0.341], [3.142, 8.925, 1.266], [5.822, 3.415, 3.106], [7.263, 3.353, 0.079], [3.053, 5.206, 7.279], [6.39, 5.7, 8.91], [4.899, 9.308, 4.008], [10.143, 6.917, 8.072], [10.352, 1.373, 2.024], [6.426, 1.022, 6.598], [9.149, 1.697, 5.41], [0.77, 2.213, 7.399], [9.066, 4.195, 3.118], [1.824, 1.212, 10.431], [5.105, 8.597, 7.251], [10.785, 10.014, 7.659], [8.801, 3.884, 8.047], [1.431, 10.859, 4.15], [0.598, 4.519, 10.376], [3.977, 0.927, 2.135], [2.623, 7.717, 9.394], [3.358, 2.849, 5.291], [6.266, 4.317, 6.046]], "O": [[6.54, 10.599, 10.532], [10.786, 5.966, 0.667], [10.531, 8.354, 2.114], [2.496, 3.258, 7.221], [2.217, 5.378, 2.168], [4.484, 7.835, 2.612], [0.126, 2.564, 9.47], [4.978, 4.472, 7.975], [9.39, 7.765, 9.89], [2.386, 5.406, 9.413], [5.544, 4.775, 10.712], [7.733, 0.099, 5.214], [5.671, 10.838, 2.843], [1.963, 7.395, 3.999], [2.12, 1.192, 5.62], [8.611, 1.708, 0.784], [9.405, 8.487, 6.917], [7.652, 5.449, 7.178], [5.918, 2.164, 1.393], [10.487, 3.57, 6.072], [10.797, 3.497, 1.867], [1.562, 3.886, 4.446], [6.221, 7.681, 8.716], [3.669, 2.77, 3.062], [1.404, 0.345, 8.46], [2.119, 3.256, 0.34], [6.18, 8.276, 5.374], [8.117, 4.962, 9.85], [4.706, 0.798, 7.572], [3.719, 9.531, 8.671], [10.47, 5.46, 4.093], [4.053, 7.595, 10.917], [9.041, 2.144, 3.479], [8.73, 8.643, 4.063], [5.078, 5.213, 2.489], [1.465, 1.41, 2.599], [9.463, 10.23, 9.388], [10.514, 5.006, 8.571], [7.288, 4.334, 4.235], [7.877, 2.374, 9.255], [0.101, 0.338, 0.287], [8.766, 10.021, 1.624], [3.706, 1.907, 9.768], [7.179, 7.612, 0.44], [1.493, 8.516, 0.052], [3.404, 7.215, 7.353], [0.879, 8.132, 8.118], [7.725, 2.68, 6.609], [5.407, 2.437, 5.172], [6.922, 9.95, 7.525], [7.908, 4.759, 1.538], [3.044, 10.16, 3.053], [3.739, 9.394, 5.756], [4.147, 4.975, 5.347], [10.128, 0.945, 7.038], [1.039, 5.824, 6.26], [10.444, 10.665, 3.492], [1.022, 9.772, 5.923], [3.428, 10.889, 0.401]], "Si": [[9.548, 9.399, 2.925], [0.385, 4.705, 5.258]], "Sn": [[7.902, 9.181, 5.811], [1.772, 3.429, 2.379]]}}, "run_times": ["r²SCAN response to a field in our DFT code, 4 runs (97 to 100 atoms): 28 to 29 s each on one H100."]}